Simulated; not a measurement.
{"formula": "CsK2Cu2F7", "space_group": "I4/mmm", "property": "magnetic ground state among collinear orders", "method": {"name": "r²SCAN+U (U = 3 eV on Cu)", "program": "dft", "known_error": "It can choose the wrong order, or give one to a crystal that really has none, and on three antiferromagnets of divalent Cu in our tests, r²SCAN with a U made the strongest coupling 1.3 to 1.9 times the measured one. Its competing phases and elements may have used any of our builds. Put on one zero, their energies agreed within 0.13 meV per atom in nine of ten, but about one magnetic run in fifty ended in another state."}, "notes": ["The moments are spins alone, and a site's is that within a sphere whose radius is about 0.4 of its atom's shortest bond.", "A label such as F2 counts that element's sites, in the structure's order.", "In our tests on five chlorides and bromides, the gap in r²SCAN with a U was up to 1.5 eV too narrow. We have tested no fluoride, whose gap may be several eV too narrow."], "caution": "Some of these results are doubtful; see the notes after them.", "structure": {"cell": {"a": 4.236, "c": 20.488}, "sites": [["Cs", "2a", 0, 0, 0], ["K", "4e", 0, 0, 0.1828], ["Cu", "4e", 0, 0, 0.4018], ["F", "2b", 0, 0, 0.5], ["F", "4e", 0, 0, 0.3102], ["F", "8g", 0, 0.5, 0.1015]], "relaxed_in": "r²SCAN+U (U = 3 eV on Cu)", "starting_structure": "a calculated one from the Alexandria database"}, "values": {"magnetic_order": "antiferromagnetic", "kind_of_order_is_decided_in_this_method": true, "net_moment_μB_per_formula_unit": 0.0, "site_moments_μB": {"Cu": [0.79, -0.79], "F2": [0.07, -0.07]}, "list_of_orders": [{"order": "the ground state's order (spins opposed in all of the Cu–Cu pairs at 4.03 Å, all at 4.24 Å and half at 6.90 Å)", "energy_meV_per_magnetic_atom": -16.1}, {"order": "spins opposed in all of the Cu–Cu pairs at 4.03 Å, half at 4.24 Å and half at 6.90 Å", "energy_meV_per_magnetic_atom": -15.6}, {"order": "spins opposed in all of the Cu–Cu pairs at 4.03 Å, none at 4.24 Å and none at 6.90 Å", "energy_meV_per_magnetic_atom": -13.3}, {"order": "spins opposed in all of the Cu–Cu pairs at 4.03 Å, none at 4.24 Å and all at 6.90 Å", "energy_meV_per_magnetic_atom": -13.3}, {"order": "parallel spins", "energy_meV_per_magnetic_atom": 0}]}, "ground_state": {"method": "r²SCAN+U", "program": "dft", "energy_above_hull_meV_per_atom": 51}, "notes_on_the_results": {"notes": ["By their coarse meshes of k-points, the list's energies can be several meV off.", "Spins are opposed in all of the Cu–Cu pairs at 4.03 Å and in all at 4.24 Å. The pairs that F bridges at over 140° are Cu–F–Cu at 4.03 Å (180°) and 4.24 Å (176°), all opposed.", "This is the lowest state found from nine collinear starts. The list's distances and energies, per Cu, are from rougher runs with fewer k-points, on the structure relaxed from parallel spins. With the full k-points, and relaxed only where that promised a gain, this state lies 16.1 meV per Cu below parallel spins. Relaxing this order promised next to no gain, so its structure is the one to which the parallel start relaxed. In rougher runs, whose k-points may differ, another magnetic order lies only 2.8 meV per Cu above the one that is given, and has a gap in r²SCAN+U that is about 0.4 eV narrower. The list leaves out further states, from −3.5 up.", "The electrons with a U may settle in several states, and this is the lowest that a search found in this cell."]}}